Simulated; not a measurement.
{"formula": "Hf3TiP4", "space_group": "P3m1", "property": "relaxed structure and formation energy", "method": {"name": "r²SCAN", "program": "dft", "known_error": "On compounds other than oxides and halides in our tests, it missed measured formation enthalpies by 0.06 eV per atom and volumes by 1.6% on average. Its competing phases and elements may have used any of our builds. Put on one zero, their energies agreed within 0.13 meV per atom in nine of ten, but about one magnetic run in fifty ended in another state."}, "notes": ["A learned potential took the relaxation's first steps, and DFT finished it. No distortion of lower symmetry was looked for, except any that an order of spins or orbitals brings, so the crystal may be unstable against one.", "The values with spin–orbit coupling rest on a further run, with no atom moved. All the others leave it out.", "The hull is built from a list of measured and predicted phases of these elements, in the same method. Most of those were relaxed by a learned potential and then loosely by DFT, which in a few left the potential's cell as it was.", "In our tests the cohesive energies of 22 transition metals missed by 0.4 eV per atom on average, and a compound carries its elements' errors in proportion.", "The states at the Fermi level are averaged over about 0.1 eV.", "A label such as Hf1 counts that element's sites, in the structure's order.", "The formation energy is relative to hcp Hf, ω-Ti (lower in r²SCAN than its usual form) and black P (measured enthalpies usually start from red P or else from white P, which lies higher).", "Our list of phases has no other structure of this formula, so none was compared."], "structure": {"cell": {"a": 3.63, "c": 12.176}, "sites": [["Hf", "1a", 0, 0, 0], ["Hf", "1a", 0, 0, 0.2725], ["Hf", "1b", "1/3", "2/3", 0.5126], ["Ti", "1b", "1/3", "2/3", 0.7748], ["P", "1a", 0, 0, 0.6477], ["P", "1b", "1/3", "2/3", 0.1364], ["P", "1c", "2/3", "1/3", 0.3923], ["P", "1c", "2/3", "1/3", 0.8797]], "relaxed_in": "r²SCAN", "before_relaxation": {"source": "a calculated one from the Open Quantum Materials Database", "space_group": "P3m1", "cell": {"a": 3.626, "c": 12.221}, "sites": [["Hf", "1a", 0, 0, 0], ["Hf", "1a", 0, 0, 0.2729], ["Hf", "1b", "1/3", "2/3", 0.5131], ["Ti", "1b", "1/3", "2/3", 0.7749], ["P", "1a", 0, 0, 0.6489], ["P", "1b", "1/3", "2/3", 0.1366], ["P", "1c", "2/3", "1/3", 0.393], ["P", "1c", "2/3", "1/3", 0.8792]]}}, "values": {"formation_energy_eV_per_atom": -1.401, "energy_above_hull_meV_per_atom": 5, "cohesive_energy_eV_per_atom": 6.07, "band_gap_eV": 0.0, "states_at_fermi_level_per_eV_per_atom": 0.3, "unenhanced_sommerfeld_coefficient_mJ_per_K2_per_mol_of_atoms": 0.72, "density_g_per_cm3": 8.45, "volume_Å3_per_atom": 17.36, "magnetic_order": "none", "formation_energy_with_spin_orbit_eV_per_atom": -1.4, "band_gap_with_spin_orbit_eV": 0.0, "states_at_fermi_level_with_spin_orbit_per_eV_per_atom": 0.3, "dimensions_of_bonding": 3, "is_polar": true, "nearest_neighbours_Å": {"Ti–P": 2.45, "Hf–P": 2.55}, "neighbours": {"Hf1": "6 P (3 at 2.56 and 3 at 2.67 Å), 7 Hf (1 at 3.32 and 6 at 3.63 Å) and 3 Ti at 3.45 Å [HfP₆ octahedron, angles 85 to 92°]", "Hf2": "6 P (3 at 2.55 and 3 at 2.67 Å) and 10 Hf (1 at 3.32, 3 at 3.60 and 6 at 3.63 Å) [HfP₆ octahedron, angles 86 to 92°]", "Hf3": "6 P (3 at 2.56 and 3 at 2.66 Å), 1 Ti at 3.19 Å and 9 Hf (3 at 3.60 and 6 at 3.63 Å) [HfP₆ octahedron]", "Ti": "6 P (3 at 2.45 and 3 at 2.60 Å) and 4 Hf (1 at 3.19 and 3 at 3.45 Å) [TiP₆ octahedron, angles 88 to 95°]", "P1": "3 Ti at 2.60 Å and 3 Hf at 2.66 Å", "P2": "6 Hf at 2.67 Å", "P3": "6 Hf (3 at 2.55 and 3 at 2.56 Å)", "P4": "3 Ti at 2.45 Å and 3 Hf at 2.56 Å"}, "shortest_distances_of_other_pairs_Å": {"Ti–Ti": 3.63}, "lowest_mixture_of_other_formulas": [{"formula": "HfP", "space_group": "P6_3/mmc", "share_of_atoms": 0.75, "formation_energy_eV_per_atom": -1.437, "structure_is_from": "the Materials Project"}, {"formula": "TiP", "space_group": "P6_3/mmc", "share_of_atoms": 0.25, "formation_energy_eV_per_atom": -1.314, "structure_is_from": "the Materials Project"}], "energy_above_that_mixture_meV_per_atom": 5}, "notes_on_the_results": {"notes": ["Through its 6 P, Hf1 shares a face with 1 Hf, edges with 6 Hf and 3 Ti, and corners with 6 Hf (Hf–P–Hf 134°) and 3 Ti. Through its 6 P, Hf2 shares a face with 1 Hf, edges with 9 Hf, and corners with 9 Hf (Hf–P–Hf 134 to 180°). Through its 6 P, Hf3 shares a face with 1 Ti, edges with 9 Hf, and corners with 3 Hf (Hf–P–Hf 180°) and 6 Ti. Through its 6 P, Ti shares a face with 1 Hf, edges with 3 Hf and 6 Ti, and corners with 9 Hf.", "The relaxed crystal is itself among the listed phases, one from OQMD.", "No lower state came from starting with parallel or opposed spins."]}, "run_times": {"relaxation_and_ground_state": ["The learned potential PET-MAD, first guess at the structure, which DFT may not use (8 atoms): 11 s on 4 vCPUs (AMD EPYC).", "r²SCAN single point, 7 runs (8 atoms): from 11 s (288 k-points, light settings) to 34 s (784 k-points) on 4 vCPUs (AMD EPYC), summing to 2.4 min.", "r²SCAN single point, 3 runs (16 atoms, spin-polarised, light settings): from 15 s to 24 s (both of those: 144 k-points) on 16 vCPUs, summing to 63 s.", "r²SCAN relaxation (8 atoms, 300 k-points, 4 steps): 21 s on 4 vCPUs (AMD EPYC).", "r²SCAN single point with band energies (8 atoms, 450 k-points, bands at 182 k-points): 13 s on 16 vCPUs (AMD EPYC).", "r²SCAN single point with density of states (8 atoms, 192 k-points, 1,536-point k-mesh for the density of states): 27 s on 4 vCPUs (AMD EPYC).", "r²SCAN+SOC single point with density of states (8 atoms, 192 k-points, 1,536-point k-mesh for the density of states): 30 s on 16 vCPUs (AMD EPYC).", "Together these used 42 vCPU-minutes."]}}